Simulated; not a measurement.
{"formula": "Sr2ErRuO6", "space_group": "P2_1/c", "property": "band gap", "method": {"name": "HSE06, without phonons or spin–orbit coupling", "program": "our DFT code", "known_error": "In our one test on a magnet of a 4d or 5d metal HSE06's gap was about 2 eV wider than the measured one, and in 44 magnetic insulators of 3d metals it missed by 0.7 eV on average."}, "notes": ["Real 4f levels can lie within the gap, and absorb light below it.", "Coordinates of k are in the reciprocal axes of the conventional cell.", "The remaining notes are on the crystal's structure and ground state.", "Er is calculated as trivalent, with its 4f electrons held in the core, so their moment and levels are left out. Its PAW file is pslibrary's, regenerated with an added f projector that was set by agreement with VASP.", "r²SCAN can choose the wrong magnetic order, or give one to a crystal that really has none."], "caution": "The crystal's structure or ground state is in some doubt; see the notes after the results.", "structure": {"cell": {"a": 5.748, "b": 5.774, "c": 9.936, "beta": 125.05}, "sites": [["Sr", "4e", 0.2574, 0.0308, 0.7507], ["Er", "2a", 0, 0, 0], ["Ru", "2d", 0.5, 0, 0.5], ["O", "4e", 0.1966, 0.015, 0.2651], ["O", "4e", 0.268, 0.7031, 0.0357], ["O", "4e", 0.3362, 0.2306, 0.0369]], "relaxed_in": "r²SCAN", "starting_structure": "a measured one from the Crystallography Open Database"}, "values": {"band_gap_eV": 2.35, "gap_type": "indirect", "valence_top_at": "zone-boundary point k = (0.5, 0.5, 0)", "conduction_bottom_at": "zone-boundary point k = (0, 0, 0.5)", "least_direct_gap_eV": 2.52, "least_direct_gap_at": "zone-boundary point k = (0, 0, 0.5)"}, "ground_state": {"method": "r²SCAN", "program": "our DFT code", "energy_above_hull_meV_per_atom": 0, "band_gap_eV": 1.07, "magnetic_order_without_4f_moments": "antiferromagnetic"}, "notes_on_the_results": {"notes": ["The remaining notes are on the crystal's structure and ground state.", "The ground state leaves out spin–orbit coupling, which is strong on Ru, and can change or remove the moments, and with them the order and any gap."]}, "run_times": {"this_property": ["Our DFT code, HSE06 single point with band energies (20 atoms, 36 k-points, bands at 8 k-points, spin-polarised): 4.9 min on 16 vCPUs (AMD EPYC)."]}}